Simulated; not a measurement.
{"formula": "MgCd2Te3", "space_group": "Cc", "property": "self-trapping of a carrier as a small polaron", "of": {"carrier": "electron"}, "method": {"name": "r²SCAN+rVV10 supercell at one k-point, searched from several distortions in PBEsol, with the carrier's self-interaction avoided by taking its energy from an orbital of the distorted, neutral cell and its forces from a run with a twentieth of it", "program": "VASP 6.6.1, with our DFT code for the permittivities", "known_error": "In 34 cases in oxides and halides, of which only three were free holes, it agreed with measurement on whether a carrier traps itself."}, "notes": ["A starting distortion around a single atom was calculated for Cd, and for no other element.", "Only a few of the crystal's bonds and sites were distorted, so a trap elsewhere isn't ruled out.", "The values leave out spin–orbit coupling.", "The remaining notes are on the crystal's structure and ground state.", "The gap in r²SCAN+rVV10 is typically 20 to 30% too narrow, by our tests.", "With spin–orbit coupling a gap in r²SCAN+rVV10 is usually too narrow, so it needn't be nearer the real one than the gap without."], "values": {"trapping_energy_eV": 0.0}, "structure": {"cell": {"a": 7.946, "b": 13.766, "c": 7.953, "beta": 109.47}, "sites": [["Mg", "4a", 0, 0.0829, 0], ["Cd", "4a", 0.0007, 0.2493, 0.5018], ["Cd", "4a", 0.0013, 0.4166, 0.0012], ["Te", "4a", 0.3715, 0.0836, 0.1244], ["Te", "4a", 0.3776, 0.2522, 0.6251], ["Te", "4a", 0.3784, 0.4189, 0.1291]], "relaxed_in": "r²SCAN+rVV10", "starting_structure": "a calculated one from the Alexandria database"}, "ground_state": {"method": "r²SCAN+rVV10", "program": "our DFT code", "energy_above_hull_meV_per_atom": 2, "magnetic_order": "none"}, "notes_on_the_results": {"notes": ["The supercell has 48 atoms, and its images lie 12.1 Å apart. In that cell, at one mean-value k-point, away from Γ, VASP relaxed two starting distortions with PBEsol, in which none bound the electron, and then the likeliest of them with r²SCAN+rVV10. In r²SCAN+rVV10, at that k-point, the undistorted cell's lowest empty orbital is 57% on Te and 40% on Cd, counting only what lies within spheres about the atoms, which would miss much of it if it is s-like.", "No self-trapped electron was found. From the likeliest starting structure it spread too far to count as localised in both functionals, even when the forces that it exerts on the atoms were artificially increased. So the trapping energy is given as 0. A large polaron, wider than the cell, isn't ruled out."]}, "run_times": {"this_property": ["Our DFT code, r²SCAN single point, 2 runs (12 atoms): 16 s (3×3×3 k-mesh) and 43 s (96 k-points) on 4 vCPUs (Intel Xeon 6975P-C).", "Our DFT code, r²SCAN single point with band energies, 2 runs (12 atoms, 3×3×3 k-mesh): 18 s (bands at 5 k-points) and 40 s (bands at 80 k-points) on 4 vCPUs.", "Our DFT code, r²SCAN DFPT Γ-point phonons, permittivity and Born charges with their ground state (12 atoms, 36 k-points, 180-point k-mesh for the density and further k-points of its own for the field's response): 11 s on one H100 GPU.", "pydefect, finite-size charge corrections: 4 s on 4 vCPUs (AMD EPYC)."]}}